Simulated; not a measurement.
{"formula": "Bi2CdS4", "space_group": "C2/m", "property": "relaxed structure and ground state", "method": {"name": "RPBE", "program": "dft", "in_general": "The crystal is relaxed with density functional theory in a plane-wave PAW code, using RPBE, a GGA functional, with spin. DFT starts from a learned potential's guess (PET-MAD or PET-OMat) where that lies near the starting structure, and from the starting structure too where the guess goes far. A few collinear magnetic orders are tried wherever a moment survives, and the relaxation keeps the starting symmetry unless such an order lowers it. All this is at 0 K, for perfectly ordered crystals, without zero-point energy, spin–orbit coupling, a Hubbard U or long-range dispersion forces.", "caveats": ["Spin–orbit coupling, which is left out, may narrow or close this gap. In our tests on 266 insulators with bismuth, pooled over methods from PBE and r²SCAN to hybrids and G₀W₀, it took 0.45 eV off the gap in the median, and up to 1.7."]}, "structure": {"cell": {"a": 13.628, "b": 4.089, "c": 15.852, "beta": 115.85}, "sites": [["Bi", "4i", 0.2261, 0, 0.377], ["Bi", "4i", 0.3517, 0, 0.1258], ["Cd", "2a", 0, 0, 0], ["Cd", "2c", 0, 0, 0.5], ["S", "4i", 0, 0, 0.1646], ["S", "4i", 0.169, 0, 0.6664], ["S", "4i", 0.3336, 0, 0.956], ["S", "4i", 0.3831, 0, 0.5477]], "relaxed_in": "RPBE", "starting_structure": "a calculated one from the Open Quantum Materials Database", "before_relaxation": {"space_group": "C2/m", "cell": {"a": 13.383, "b": 4.022, "c": 14.665, "beta": 116.51}, "sites": [["Bi", "4i", 0.2178, 0, 0.3686], ["Bi", "4i", 0.3482, 0, 0.1395], ["Cd", "2a", 0, 0, 0], ["Cd", "2c", 0, 0, 0.5], ["S", "4i", 0.0026, 0, 0.1753], ["S", "4i", 0.1722, 0, 0.6798], ["S", "4i", 0.332, 0, 0.9537], ["S", "4i", 0.389, 0, 0.5576]]}}, "values": {"volume_Å3_per_atom": 28.39, "density_g_per_cm3": 5.5, "formation_energy_eV_per_atom": -0.387, "band_gap_eV": 1.67, "least_direct_gap_eV": 1.72, "magnetic_order": "none"}, "notes_on_the_results": {"notes": ["Relaxed Bi₂CdS₄: space group C2/m, 14 atoms in the primitive cell, 28.39 Å³ per atom, 5.50 g/cm³", "Neighbours: Bi1 and Bi2 have 5 S at 2.59 to 3.06 Å [more S from 3.43 Å]. Cd1 and Cd2 have 6 S at 2.61 to 2.90 Å [CdS₆ octahedron, uneven bonds, angles 84 to 96°]. S1 and S2 have 1 Cd at 2.61 to 2.64 Å and 2 Bi at 2.75 Å. S3 and S4 have 3 Bi (1 at 2.59 to 2.62 and 2 at 3.06 Å) and 2 Cd at 2.89 to 2.90 Å. The shortest Bi–Cd distance is 3.95 Å.", "The strongest bonds, judged by their lengths, form layers, and the shortest contact between those is Bi–S at 3.43 Å.", "Formation energy: −0.387 eV per atom, from rhombohedral Bi (space group R-3m), hcp Cd (space group P6_3/mmc) and orthorhombic S₈ (space group Fddd).", "Magnetism: no moments survive from a start with parallel spins.", "Band gap (RPBE): 1.67 eV, indirect, from a point near k = (0, 0.3, 0) to a point near k = (0.67, 0, −0.67). The least direct gap is 1.72 eV, at the zone-boundary point k = (1, 0, −1). Spin–orbit coupling, which is left out, may narrow or close this gap. In our tests on 266 insulators with bismuth, pooled over methods from PBE and r²SCAN to hybrids and G₀W₀, it took 0.45 eV off the gap in the median, and up to 1.7. Here k is in the reciprocal axes of the conventional cell."]}, "run_times": {"this_calculation": ["The learned potential PET-MAD, first guess at the structure, which DFT may not use (14 atoms): 14 s on 4 vCPUs (AMD EPYC).", "RPBE single point (14 atoms, 36 k-points, spin-polarised): 8 s on 4 vCPUs (AMD EPYC).", "RPBE relaxation, 2 runs (14 atoms, 36 k-points): 7 s (2 steps) and 16 s (10 steps) on 4 vCPUs (AMD EPYC).", "RPBE relaxation (14 atoms, 135 k-points, 2 steps): 14 s on 16 vCPUs (AMD EPYC).", "RPBE single point with band energies (14 atoms, 36 k-points, bands at 64 k-points): 6 s on 16 vCPUs (AMD EPYC).", "RPBE single point with band energies (14 atoms, 36 k-points, bands at 44 k-points): 11 s on 4 vCPUs (AMD EPYC).", "Together these used 9.1 vCPU-minutes."]}}